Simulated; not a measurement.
{"formula": "InGeS3", "space_group": "P-31m", "property": "point defect", "of": {"defect": "N on S's site"}, "method": {"name": "HSE06 supercell at one k-point, with the atoms held where r²SCAN+rVV10 left them after a search in PBEsol, and corrected for its size", "program": "VASP 6.6.1, with our DFT code for the band gap and the permittivities, and pydefect 0.10.1 for the correction"}, "notes": ["Charges from +1 to −1 were calculated, in a supercell of 60 atoms whose images lie 10.9 Å apart. There, at one mean-value k-point, away from Γ, VASP relaxed ten defect structures with PBEsol, and then, with r²SCAN+rVV10, the best at each charge that the defect held. A relaxation stops, often at its first step in the second functional, once it is predicted to gain under 4 meV more in the first or 8 meV in the second, and that gain is counted. One that runs out of steps may have up to 50 meV left. The size correction (after Kumagai and Oba) uses a static permittivity of 5.4 to 15.0 by axis.", "Only the nearest neighbours are listed, so longer bonds may be left out.", "The remaining notes are on the crystal's structure and ground state.", "The gap in r²SCAN+rVV10 is typically 20 to 30% too narrow, by our tests."], "caution": "Some of these results are doubtful; see the notes after them.", "values": {"host_band_gap_eV": 1.91, "stable_charges": [1, 0, -1], "transition_levels": [{"charges": "+1/0", "above_valence_band_eV": 0.76, "below_conduction_band_eV": 1.15}, {"charges": "0/-1", "above_valence_band_eV": 0.95, "below_conduction_band_eV": 0.96}]}, "structure": {"cell": {"a": 6.298, "c": 6.549}, "sites": [["In", "2c", "1/3", "2/3", 0], ["Ge", "2e", 0, 0, 0.1782], ["S", "6k", 0.3433, 0, 0.2581]], "relaxed_in": "r²SCAN+rVV10", "starting_structure": "a calculated one from the Alexandria database"}, "ground_state": {"method": "r²SCAN+rVV10", "program": "our DFT code", "energy_above_hull_meV_per_atom": 6, "magnetic_order": "none"}, "notes_on_the_results": {"notes": ["VASP then ran HSE06 on four of the defect's structures and on the perfect cell, with the atoms held. Those are the states that were stable in r²SCAN or might become so, and the hybrid hasn't tested any other charge. The valence-band top is the perfect cell's highest level, moved by r²SCAN's step from its k-point to the true top, and the gap of 1.9 eV is HSE06's by our DFT code.", "As the Fermi level rises through the gap, the defect's charge goes from +1 to 0, then −1. (+1/0) lies 0.76 eV above the valence-band top and 1.15 eV below the conduction-band bottom. (0/−1) lies 0.95 eV above the valence-band top and 0.96 eV below the conduction-band bottom.", "Counting from the valence-band top, the study from r²SCAN+rVV10's energies, in the same gap, has (+1/0) at 0.67 eV; (0/−1) at 0.96 eV.", "At a charge of −1, it has 2 Ge at 1.91 to 1.96 Å and 2 In at 2.36 Å, where S had 1 Ge at 2.22 Å and 2 In at 2.67 Å, and lies 1.3 Å off the site, and one Ge atom has moved 1.0 Å off its site. At a charge of 0, with one unpaired electron and 41% of the atoms' spin on one Ge, it has 2 Ge at 1.90 to 1.93 Å and 2 In at 2.40 Å, where S had 1 Ge at 2.22 Å and 2 In at 2.67 Å, and lies 1.3 Å off the site, and one Ge atom has moved 0.8 Å off its site. At a charge of +1, it has 2 Ge at 1.84 to 1.99 Å and 2 In at 2.43 to 2.47 Å, where S had 1 Ge at 2.22 Å and 2 In at 2.67 Å, and lies 1.3 Å off the site.", "The charge 0 is stable by only 0.09 eV, which is within this method's error, so it may not be stable at all.", "The remaining notes are on the crystal's structure and ground state.", "The crystal lies 6 meV per atom above another structure of this formula, one from our own calculations in space group R-3."], "on_the_method": {"known_error": "Only two deep acceptors' levels were checked, which were 0.06 and 0.13 eV deeper than measured."}}, "run_times": {"this_property": ["Our DFT code, r²SCAN single point, 2 runs (10 atoms): 7 s (4×4×4 k-mesh) and 10 s (192 k-points) on 4 vCPUs (AMD EPYC).", "Our DFT code, r²SCAN single point with band energies, 2 runs (10 atoms, 4×4×4 k-mesh): 9 s (bands at 15 k-points) and 14 s (bands at 63 k-points) on 4 vCPUs (AMD EPYC).", "Our DFT code, HSE06 single point with band energies (10 atoms, 81 k-points, bands at 1 k-point): 60 s on 16 vCPUs (Intel Xeon).", "Our DFT code, r²SCAN single point with band energies (10 atoms, 96 k-points, bands at 4 k-points): 8 s on 4 vCPUs (Intel Xeon).", "Our DFT code, r²SCAN DFPT Γ-point phonons, permittivity and Born charges with their ground state (10 atoms, 81 k-points, further k-points of its own for the field's response): 93 s on 4 vCPUs (Intel Xeon 6975P-C).", "pydefect, finite-size charge corrections, 18 runs: 1 to 4 s each on 4 vCPUs, summing to 48 s.", "Its runs, timed or not, include those on the perfect crystal, and the semilocal search for the defect's structures."]}}